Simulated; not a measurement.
{"formula": "TcBr4", "space_group": "P2/c", "property": "relaxed structure and formation energy", "method": {"name": "r²SCAN+rVV10", "program": "dft", "known_error": "On crystals of molecules or chains in our tests, it missed measured formation enthalpies by 0.07 eV per atom and volumes by 3% on average. Its competing phases and elements may have used any of our builds. Put on one zero, their energies agreed within 0.13 meV per atom in nine of ten, but about one magnetic run in fifty ended in another state."}, "notes": ["A learned potential took the relaxation's first steps, and DFT finished it. No distortion of lower symmetry was looked for, except any that an order of spins or orbitals brings, so the crystal may be unstable against one.", "The hull is built from a list of measured and predicted phases of these elements, in the same method. Most of those were relaxed by a learned potential and then loosely by DFT, which in a few left the potential's cell as it was.", "In our tests the cohesive energies of 22 transition metals missed by 0.4 eV per atom on average, and a compound carries its elements' errors in proportion.", "The density takes Tc's mass number as 98.", "A label such as Br1 counts that element's sites, in the structure's order.", "The formation energy is relative to hcp Tc and solid Br₂.", "Technetium has no stable isotope, so this crystal is radioactive.", "Its gap is called direct or indirect in the zone of the magnetic cell, which is twice as large as the crystal's primitive cell and folds its bands.", "Without a U, the gap in r²SCAN+rVV10 of a compound with moments on an open d shell can be several times too narrow.", "r²SCAN+rVV10 can choose the wrong magnetic order, or give one to a crystal that really has none."], "structure": {"cell": {"a": 6.429, "b": 7.433, "c": 6.347, "beta": 108.59}, "sites": [["Tc", "2e", 0, 0.1417, 0.25], ["Br", "4g", 0.2331, 0.1176, 0.9959], ["Br", "4g", 0.2478, 0.3614, 0.4744]], "relaxed_in": "r²SCAN+rVV10", "before_relaxation": {"source": "a calculated one from the Open Quantum Materials Database", "space_group": "P2/c", "cell": {"a": 6.678, "b": 7.75, "c": 6.444, "beta": 108.58}, "sites": [["Tc", "2e", 0, 0.1378, 0.25], ["Br", "4g", 0.224, 0.1111, 0.997], ["Br", "4g", 0.2415, 0.3494, 0.4703]]}}, "values": {"formation_energy_eV_per_atom": -0.566, "energy_above_hull_meV_per_atom": 0, "cohesive_energy_eV_per_atom": 3.08, "band_gap_eV": 1.33, "gap_is_direct": false, "least_direct_gap_eV": 1.37, "density_g_per_cm3": 4.82, "volume_Å3_per_atom": 28.75, "magnetic_order": "antiferromagnetic", "kind_of_order_is_decided_in_this_method": true, "net_moment_μB_per_formula_unit": 0.0, "dimensions_of_bonding": 1, "is_polar": false, "nearest_neighbours_Å": {"Tc–Br": 2.41}, "neighbours": {"Tc": "6 Br (2 at 2.41, 2 at 2.53 and 2 at 2.63 Å) [TcBr₆ octahedron, angles 85 to 95°]", "Br1": "2 Tc at 2.53 and 2.63 Å (95° apart)", "Br2": "1 Tc at 2.41 Å"}, "shortest_distances_of_other_pairs_Å": {"Tc–Tc": 3.81}, "lowest_mixture_of_other_formulas": [{"formula": "TcBr3", "space_group": "R-3m", "share_of_atoms": 0.8, "formation_energy_eV_per_atom": -0.521, "structure_is_by_analogy": true}, {"formula": "Br2", "share_of_atoms": 0.2}], "energy_above_that_mixture_meV_per_atom": -150}, "measured": ["Measured on TcBr4 (Pbca): volume 28.38 Å³/atom (157 K, diffraction)."], "notes_on_the_results": {"notes": ["Through its 6 Br, Tc shares edges with 2 Tc.", "The strongest bonds, judged by their lengths, form chains, and the shortest contact between those is Br–Br at 3.75 Å.", "The TcBr₃ in the mixture lies 28 meV per atom below a measured form, which is in space group Pmmn (COD 4103825).", "Another structure of this formula, a measured one (COD 4103826) in space group Pbca, lies 1 meV per atom above the crystal, which counts as a tie, and has nearly the same volume."]}, "run_times": {"relaxation_and_ground_state": ["The learned potential PET-MAD, first guess at the structure, which DFT may not use (10 atoms): 12 s on 4 vCPUs (Intel Xeon).", "r²SCAN+rVV10 single point, 13 runs: from 7 s (10 atoms, 3×3×3 k-mesh, light settings) to 26 s (20 atoms, 12 k-points, spin-polarised, light settings) on 4 vCPUs (Intel Xeon), summing to 3.3 min.", "r²SCAN+rVV10 single point, 4 runs (20 atoms, 12 k-points, spin-polarised, light settings): 5 to 9 s each on 16 vCPUs, summing to 28 s.", "r²SCAN+rVV10 relaxation, 3 runs (spin-polarised): from 10 s (10 atoms, 128 k-points, 2 steps) to 31 s (20 atoms, 64 k-points, 6 steps) on 16 vCPUs (Intel Xeon), summing to 53 s.", "r²SCAN+rVV10 single point with band energies, 2 runs (20 atoms, 64 k-points, spin-polarised): 36 s (bands at 31 k-points) and 57 s (bands at 70 k-points) on 16 vCPUs (Intel Xeon).", "Together these used 60 vCPU-minutes."]}}